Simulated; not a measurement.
{"formula": "NiSi", "space_group": "Pm-3m", "property": "Seebeck coefficient against doping and temperature", "of": {"carriers": "electrons"}, "method": {"name": "Boltzmann equation at a constant relaxation time, on HSE06's bands with spin–orbit coupling, as our own script fitted them to its levels and r²SCAN's", "program": "The DFT code and BoltzTraP2 26.3.1", "known_error": "In our tests on five undoped semimetals at 300 K, it had the wrong sign in two, and missed the measured coefficients by 8 to 79 μV/K, while it gave another, Fe₂VAl, a false gap of about 1 eV. In later tests with the DFT code on ScAs and WSi₂, whose bands overlap by over 1 eV, it had the right signs, and missed their small coefficients by up to 7 μV/K. Our only test on a doped crystal whose bands overlap by over 0.1 eV in r²SCAN was Cu₃SbSe₄, which is really a semiconductor, and there it missed measured coefficients by up to 370 μV/K."}, "notes": ["Each mass is that of one parabolic band with as many electrons and the same conductivity or Seebeck coefficient. Those are of the electrons alone, and count the undoped crystal's own among them.", "While one sign of carrier conducts, the coefficient depends on how the relaxation time changes with energy, and not on its length. The second set of values has scattering in proportion to the density of states, which in doped crystals missed measurements by more, nearly always falling short, and sometimes had the wrong sign. Among undoped semimetals it had the measured sign in CoSi, NbP, NbAs, TaAs and ScAs, but on r²SCAN's bands not in Fe₂VAl.", "Doping only moves the Fermi level in the static crystal's bands, which is crude at 10²¹ per cm³. Phonon drag and polarons are left out, and whether the crystal can be so doped or so heated isn't calculated."], "caution": "Some of these results are doubtful; see the notes after them.", "structure": {"cell": {"a": 2.8}, "sites": [["Ni", "1a", 0, 0, 0], ["Si", "1b", 0.5, 0.5, 0.5]], "relaxed_in": "r²SCAN", "starting_structure": "a calculated one from the Materials Cloud three-dimensional crystals database, as copied in the data set Massive Atomic Diversity"}, "values": {"seebeck_coefficient_microvolt_per_K": null}, "ground_state": {"method": "r²SCAN", "program": "dft", "energy_above_hull_meV_per_atom": 239, "magnetic_order": "none"}, "notes_on_the_results": {"notes": ["The interpolation misses further points by about 13 meV and puts a band edge 190 meV beyond every calculated level, which is more than our check allows. So the figures are only a guide, and aren't counted as this crystal's values.", "The bands are r²SCAN's, corrected by a fit to HSE06's own levels at 96 k-points. Near the edges the fit misses a point that is left out of it by about 14 meV, on average.", "The bands have an overlap of 3.60 eV, against an overlap of 3.04 eV in r²SCAN with spin–orbit coupling. A narrow gap or an overlap can change much with the method, and these results with it.", "Within 0.3 eV of their bottom, the conduction bands have minima at a point near k = (0.5, 0.5, 0.33) (6 valleys). Here k is in the reciprocal axes of the conventional cell. Valleys with a barrier of under 15 meV between them count as one.", "BoltzTraP2 interpolated the bands from 626 k-points that symmetry leaves distinct, and misses further points in and around the overlap by about 13 meV.", "If the real crystal has a gap, even HSE06 may leave it too narrow or closed, since the structure was relaxed without one, which can move the bonds that set it.", "The undoped crystal's own electrons and holes change the coefficient by 10 μV/K or more up to 10²¹ per cm³ at 300 K, up to 10²¹ at 600 K and up to 10²¹ at 900 K, and the second set's often at heavier doping and lower temperature too. Those values, of which some even have their sign reversed, hang on the overlap, and on giving electrons and holes the same relaxation time.", "The undoped values hang on the overlap, and the coefficient above all on the assumption that electrons and holes have the same relaxation time.", "No doping that was calculated gives the coefficient the carriers' own sign, so they have no power factor.", "The remaining notes are on the crystal's structure and ground state.", "The crystal lies 239 meV per atom above another structure of this formula, a measured one (COD 2300558) in space group Pnma."]}, "run_times": {"this_property": ["r²SCAN+SOC single point with band energies, 8 runs (2 atoms, 2,916 k-points): from 5 s (bands at 28 k-points) to 14 s (bands at 279 k-points) on 4 vCPUs (AMD EPYC), summing to 70 s.", "Gaussian-process model of a hybrid's correction to the bands, 4 runs: 2 s each on 4 vCPUs (AMD EPYC), summing to 8 s.", "HSE06+SOC single point with band energies, 3 runs (2 atoms, 500 k-points, light settings): from 11 s to 16 s (both of those: bands at 20 k-points) on 16 vCPUs, summing to 43 s.", "BoltzTraP2, band interpolation and Boltzmann transport (2 atoms, 7 bands, 626 irreducible k-points): 2.8 min on 4 vCPUs (AMD EPYC).", "BoltzTraP2, band interpolation and search for valleys (2 atoms, 7 bands, 626 irreducible k-points): 2.2 min on 4 vCPUs (AMD EPYC).", "Together these used 37 vCPU-minutes."]}}